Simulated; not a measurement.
{"formula": "Cs2SrSnCl6", "space_group": "Fm-3m", "property": "refractive index and optical absorption", "method": {"name": "r²SCAN+rVV10 by independent particles, moved to HSE06's gap, without excitons, local fields, phonons or spin–orbit coupling", "program": "dft", "known_error": "In our tests on 54 crystals with direct gaps over 1.2 eV, it missed the refractive index measured below the gap by 3% on average, while Abbe numbers were about a quarter too high, and absorption near the edge was often only half the measured."}, "notes": ["The onsets rest on HSE06's gap, which is too narrow in such halides, and leave out excitons, which lower a real edge and so take back part of that error. In our tests on five, that gap lay from 1.5 eV under the measured edge of absorption to 0.3 above it.", "The remaining notes are on the crystal's structure and ground state.", "The gap of a halide in r²SCAN+rVV10 is typically 25 to 35% too narrow, by our tests.", "With spin–orbit coupling a gap in r²SCAN+rVV10 is usually too narrow, so it needn't be nearer the real one than the gap without."], "caution": "Some of these results are doubtful; see the notes after them.", "structure": {"cell": {"a": 11.181}, "sites": [["Cs", "8c", 0.25, 0.25, 0.25], ["Sr", "4a", 0, 0, 0], ["Sn", "4b", 0.5, 0.5, 0.5], ["Cl", "24e", 0.2514, 0, 0]], "relaxed_in": "r²SCAN+rVV10", "starting_structure": "a calculated one from the Alexandria database"}, "values": {"refractive_index_at_long_wavelengths": 1.75, "electronic_permittivity": 3.08, "refractive_index_at_589_nm": 1.8, "abbe_number": 24, "onset_of_direct_absorption_at_1_per_μm_eV": 4.4, "onset_above_band_gap_eV": 0.0, "onset_of_direct_absorption_at_10_per_μm_eV": 4.63, "direct_absorption_at_589_nm_per_μm": 0, "efficiency_of_an_ideal_solar_cell_0.5_μm_thick_by_direct_absorption_percent": 0.0}, "ground_state": {"method": "r²SCAN+rVV10", "program": "dft", "energy_above_hull_meV_per_atom": 49, "magnetic_order": "none"}, "notes_on_the_results": {"notes": ["Every transition is moved up by 0.55 eV, which makes the least direct gap 4.39 eV, as in HSE06. That is also its band gap.", "The transition across r²SCAN+rVV10's least direct gap, at L, is allowed: its Kane energy 2|p|²/m is 1.69 eV, as a mean over polarisations.", "Up to 11 eV, the mean ε₂, smoothed by 0.1 eV, has peaks of 3.9 at 5.0 eV, 4.5 at 7.6 eV, 3.6 at 8.5 eV and 2.7 at 9.7 eV.", "Spin–orbit coupling, which is left out, narrows the least direct gap by 0.09 eV, and may move the onsets by as much."]}, "run_times": {"this_property": ["HSE06 single point with band energies (10 atoms, 16 k-points, bands at 2 k-points): 20 s on 16 vCPUs (Intel Xeon).", "r²SCAN+rVV10 single point with independent-particle optics (10 atoms, 4×4×4 k-mesh, 107 bands, k·p interpolation between the k-points): 37 s on 4 vCPUs (Intel Xeon).", "r²SCAN+rVV10 single point with independent-particle optics (10 atoms, 4×4×4 k-mesh, 1 k-point for the optics, 34 empty bands): 33 s on 4 vCPUs (Intel Xeon).", "Together these used 10 vCPU-minutes."]}}